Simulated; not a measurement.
{"formula": "Mg(OH)F", "space_group": "Pnma", "property": "phonon spectrum", "method": {"name": "harmonic phonons by finite displacements in r²SCAN", "program": "The DFT code for the forces and phonopy 4.13 for the interpolation, with our own scripts for the force constants and sums", "known_error": "In our tests of r²SCAN on insulators without moments, the highest optical frequency at Γ, without any longitudinal shift, was typically 1.3% from the measured one (91 crystals) and the entropy at 298 K 1.2% (62), with nine in ten within about 6 and 4%, but one soft polar mode was 30% too low."}, "notes": ["The force constants are from frozen waves at 10 distinct wavevectors, on a superlattice that is at least 11 Å across.", "The LO–TO splitting is from Born charges and ε∞ found by perturbation theory with r²SCAN.", "The optical frequencies at Γ are without the shift of the longitudinal modes.", "The sums over the modes are given whether or not the crystal survives to each temperature, and leave out anharmonicity and thermal expansion.", "An instability between the calculated wavevectors could be missed, as could a weak one to a uniform strain.", "The Debye temperature is that of a Debye spectrum with the same mean frequency, and can lie far from the usual one, which rests on the sound waves.", "The dispersion's lines are in the reciprocal axes of the conventional cell, and run from Γ up to the wave that doubles the primitive cell. A point with * is interpolated, which is least sure for the lowest branches, and can make a real mode imaginary. At ζ = 0 the longitudinal modes have their shift for that direction.", "Wavevectors q are in the reciprocal axes of the conventional cell.", "The remaining notes are on the crystal's structure and ground state.", "The gap in r²SCAN is typically 20 to 30% too narrow, by our tests."], "structure": {"cell": {"a": 10.104, "b": 3.083, "c": 4.614}, "sites": [["Mg", "4c", 0.1321, 0.25, 0.0072], ["O", "4c", 0.4528, 0.25, 0.2823], ["H", "4c", 0.4349, 0.25, 0.0777], ["F", "4c", 0.2923, 0.25, 0.7474]], "relaxed_in": "r²SCAN", "starting_structure": "a measured one from the Crystallography Open Database"}, "values": {"has_imaginary_modes": false, "highest_frequency_cm-1": 3830, "optical_frequencies_at_gamma_cm-1": [87, 133, 147, 168, 195, 211, 225, 237, 237, 252, 256, 268, 272, 275, 278, 352, 352, 369, 389, 398, 401, 402, 405, 411, 416, 424, 427, 445, 491, 491, 492, 500, 548, 555, 556, 682, 805, 806, 810, 834, 838, 3791, 3792, 3810, 3814], "highest_longitudinal_frequency_at_gamma_cm-1": 3830, "frequencies_at_zone_boundary_cm-1": {"q = (1/2, 0, 0)": [63, 63, 74, 74, 124, 124, 177, 177, 190, 190, 247, 247, 271, 271, 276, 276, 294, 294, 346, 346, 371, 371, 402, 402, 412, 412, 414, 414, 434, 434, 491, 491, 497, 497, 536, 536, 556, 556, 805, 805, 813, 813, 836, 836, 3792, 3792, 3813, 3813], "q = (0, 0, 1/2)": [109, 109, 134, 134, 161, 161, 175, 175, 178, 178, 218, 218, 267, 267, 270, 270, 277, 277, 342, 342, 380, 380, 404, 404, 410, 410, 411, 411, 455, 455, 463, 463, 487, 487, 572, 572, 595, 595, 747, 747, 777, 777, 823, 823, 3794, 3794, 3824, 3824], "q = (1/2, 0, 1/2)": [110, 110, 115, 115, 169, 169, 177, 177, 189, 189, 222, 222, 258, 258, 274, 274, 274, 274, 335, 335, 402, 402, 402, 402, 404, 404, 410, 410, 453, 453, 460, 460, 478, 478, 581, 581, 596, 596, 747, 747, 778, 778, 823, 823, 3795, 3795, 3823, 3823], "q = (0, 1/2, 1/2)": [175, 175, 180, 180, 210, 210, 222, 222, 243, 243, 265, 265, 308, 308, 311, 311, 333, 333, 344, 344, 359, 359, 393, 393, 408, 408, 439, 439, 458, 458, 463, 463, 477, 477, 478, 478, 614, 614, 626, 626, 903, 903, 911, 911, 3799, 3799, 3799, 3799], "q = (1/2, 1/2, 1/2)": [177, 177, 177, 177, 213, 213, 213, 213, 262, 262, 262, 262, 303, 303, 303, 303, 340, 340, 340, 340, 372, 372, 372, 372, 430, 430, 430, 430, 458, 458, 458, 458, 478, 478, 478, 478, 620, 620, 620, 620, 908, 908, 908, 908, 3799, 3799, 3799, 3799], "q = (0, 1/2, 0)": [189, 189, 204, 204, 209, 209, 209, 209, 227, 227, 255, 255, 287, 287, 303, 303, 354, 354, 356, 356, 370, 370, 380, 380, 399, 399, 439, 439, 467, 467, 467, 467, 473, 473, 476, 476, 610, 610, 626, 626, 900, 900, 904, 904, 3797, 3797, 3797, 3797], "q = (1/2, 1/2, 0)": [200, 200, 200, 200, 208, 208, 208, 208, 234, 234, 234, 234, 303, 303, 303, 303, 354, 354, 354, 354, 366, 366, 366, 366, 430, 430, 430, 430, 458, 458, 458, 458, 480, 480, 480, 480, 618, 618, 618, 618, 902, 902, 902, 902, 3797, 3797, 3797, 3797]}, "dispersion_cm-1": {"(ζ, 0, 0)": {"ζ = 0": [0, 0, 0, 87, 133, 147, 169, 195, 211, 225, 237, 237, 252, 268, 272, 275, 278, 287, 352, 352, 369, 389, 398, 401, 405, 411, 416, 424, 427, 441, 485, 491, 492, 500, 527, 548, 555, 556, 805, 806, 810, 817, 834, 838, 3791, 3792, 3810, 3815], "ζ = 1/4*": [34, 38, 63, 82, 108, 168, 169, 178, 193, 205, 242, 242, 269, 274, 274, 278, 281, 288, 341, 354, 375, 380, 400, 401, 404, 412, 416, 422, 427, 440, 488, 491, 494, 500, 529, 544, 555, 556, 805, 806, 811, 815, 835, 838, 3791, 3792, 3811, 3814], "ζ = 1/2": [63, 63, 74, 74, 124, 124, 177, 177, 190, 190, 247, 247, 271, 271, 276, 276, 294, 294, 346, 346, 371, 371, 402, 402, 412, 412, 414, 414, 434, 434, 491, 491, 497, 497, 536, 536, 556, 556, 805, 805, 813, 813, 836, 836, 3792, 3792, 3813, 3813]}, "(0, ζ, 0)": {"ζ = 0": [0, 0, 0, 87, 133, 147, 168, 195, 211, 225, 237, 237, 252, 256, 268, 275, 278, 281, 352, 352, 369, 389, 398, 402, 405, 411, 416, 424, 427, 445, 481, 491, 491, 492, 500, 548, 556, 682, 743, 805, 806, 810, 834, 838, 3791, 3792, 3810, 3814], "ζ = 1/4*": [105, 124, 132, 177, 180, 195, 198, 199, 227, 238, 246, 275, 278, 285, 295, 313, 325, 330, 332, 352, 358, 367, 379, 396, 397, 412, 413, 437, 445, 455, 455, 467, 468, 473, 507, 507, 616, 620, 672, 699, 865, 867, 871, 892, 3792, 3793, 3805, 3807], "ζ = 1/2": [189, 189, 204, 204, 209, 209, 209, 209, 227, 227, 255, 255, 287, 287, 303, 303, 354, 354, 356, 356, 370, 370, 380, 380, 399, 399, 439, 439, 467, 467, 467, 467, 473, 473, 476, 476, 610, 610, 626, 626, 900, 900, 904, 904, 3797, 3797, 3797, 3797]}, "(0, 0, ζ)": {"ζ = 0": [0, 0, 0, 87, 133, 147, 168, 210, 211, 225, 237, 238, 252, 256, 268, 272, 275, 278, 352, 352, 369, 389, 398, 401, 402, 405, 411, 416, 427, 445, 473, 491, 492, 500, 548, 555, 556, 591, 682, 805, 806, 812, 834, 838, 3791, 3792, 3814, 3830], "ζ = 1/4*": [62, 74, 103, 118, 128, 156, 164, 187, 200, 213, 216, 239, 256, 266, 268, 270, 277, 278, 343, 353, 370, 391, 400, 402, 404, 407, 410, 414, 427, 462, 471, 477, 490, 496, 557, 571, 573, 585, 704, 787, 794, 796, 827, 830, 3793, 3793, 3819, 3828], "ζ = 1/2": [109, 109, 134, 134, 161, 161, 175, 175, 178, 178, 218, 218, 267, 267, 270, 270, 277, 277, 342, 342, 380, 380, 404, 404, 410, 410, 411, 411, 455, 455, 463, 463, 487, 487, 572, 572, 595, 595, 747, 747, 777, 777, 823, 823, 3794, 3794, 3824, 3824]}}, "density_of_states": {"bin_width_cm-1": 200, "percent_of_modes": [14, 36, 26, 8, 8, 0, 0, 0, 0, 0, 0, 0, 0, 0, 0, 0, 0, 0, 5, 4]}, "mean_frequency_cm-1": 688, "mean_frequency_by_element_cm-1": {"Mg": 338, "O": 449, "H": 1674, "F": 289}, "debye_temperature_of_the_mean_frequency_K": 1319, "widest_gap_cm-1": 2879, "branch_groups": [{"branches": 44, "range_cm-1": [0, 912], "kinetic_energy_percent": {"F": 27, "Mg": 27, "O": 27, "H": 19}}, {"branches": 4, "range_cm-1": [3791, 3830], "kinetic_energy_percent": {"H": 94}}], "zero_point_energy_meV_per_atom": 127.9, "vibrational_free_energy_meV_per_atom": {"50 K": 128, "100 K": 127, "200 K": 122, "298 K": 110, "600 K": 43, "1000 K": -96}, "vibrational_entropy_J_per_K_mol_atoms": {"50 K": 0.4, "100 K": 2.3, "200 K": 8.4, "298 K": 14.3, "600 K": 27.6, "1000 K": 38.7}, "isochoric_heat_capacity_J_per_K_mol_atoms": {"50 K": 1.1, "100 K": 5.2, "200 K": 12.6, "298 K": 16.6, "600 K": 20.9, "1000 K": 22.4}, "isochoric_specific_heat_at_298_K_J_per_g_K": 1.1, "mean_on_site_force_constant_N_per_m": {"Mg": 190, "O": 417, "H": 291, "F": 107}, "rms_displacement_along_one_axis_at_298_K_Å": {"Mg": 0.079, "O": 0.083, "H": 0.162, "F": 0.093}, "rms_displacement_along_one_axis_at_0_K_Å": {"Mg": 0.051, "O": 0.057, "H": 0.141, "F": 0.06}, "rms_displacement_by_axis_at_298_K_Å": {"Mg": {"a": 0.075, "b": 0.073, "c": 0.088}, "O": {"a": 0.084, "b": 0.082, "c": 0.083}, "H": {"a": 0.185, "b": 0.18, "c": 0.106}, "F": {"a": 0.091, "b": 0.089, "c": 0.098}}}, "ground_state": {"method": "r²SCAN", "program": "dft", "energy_above_hull_meV_per_atom": 0, "magnetic_order": "none"}, "notes_on_the_results": {"notes": ["The zone's boundary is listed only where a wave doubles the cell. The softest mode there has 41% of its kinetic energy on F, 37% on Mg and 21% on O, and moves the atoms mostly along c. F moves furthest."]}, "run_times": {"this_property": ["r²SCAN single point, 65 runs: from 8 s (16 atoms, 64 k-points) to 21 s (32 atoms, 32 k-points) on 4 vCPUs (AMD EPYC), summing to 17 min.", "r²SCAN single point, 24 runs (64 atoms, 16 k-points): 10 to 16 s each on 16 vCPUs (AMD EPYC), summing to 5.4 min.", "r²SCAN DFPT permittivity and Born charges with their ground state (16 atoms, 64 k-points, further k-points of its own for the field's response): 9 s on 16 vCPUs (AMD EPYC).", "phonopy, phonon spectrum and thermal properties from given force constants (16 atoms): 4 s on 4 vCPUs (AMD EPYC).", "phonopy, phonon density of states from given force constants (16 atoms): 2 s on 4 vCPUs (AMD EPYC).", "phonopy, phonon dispersion from given force constants (16 atoms): 2 s on 4 vCPUs (AMD EPYC).", "Together these used 2.7 vCPU-hours."]}}